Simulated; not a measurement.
{"formula": "NbCuIn2", "space_group": "P4/mmm", "property": "Bader charges", "method": {"name": "r²SCAN, with Bader's analysis of the density", "program": "our DFT code", "known_error": "In our tests on over 100 crystals, our DFT code's and VASP's mean charges of an element differed by 0.01 e in the median, and by about 0.3 e at most, in perchlorates, where our DFT code's match a calculation with all the electrons."}, "notes": ["A Bader charge is not an oxidation state: in a salt it's usually smaller, and in an alloy it also counts how the atoms share the space.", "Our own script averages the atoms' charges, and gives any maximum of the density on a bond between two like atoms of a non-metal or metalloid to those atoms.", "Electrons between the atoms, as in an electride, count as an atom's unless the density has a maximum there."], "structure": {"cell": {"a": 4.233, "c": 4.014}, "sites": [["Nb", "1a", 0, 0, 0], ["Cu", "1c", 0.5, 0.5, 0], ["In", "2e", 0, 0.5, 0.5]], "relaxed_in": "r²SCAN", "starting_structure": "a calculated one from the Alexandria database"}, "values": {"mean_charges_e": {"Nb": 0.68, "Cu": -0.4, "In": -0.14}, "mean_basin_volumes_Å3": {"Nb": 17.1, "Cu": 15.7, "In": 19.6}}, "ground_state": {"method": "r²SCAN", "program": "our DFT code", "energy_above_hull_meV_per_atom": 73, "magnetic_order": "none"}, "run_times": {"this_property": ["Our DFT code, r²SCAN single point with Bader charges (4 atoms, 2,816 k-points): 20 s on 4 vCPUs (AMD EPYC)."]}}